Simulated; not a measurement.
{"formula": "RaSrSiS4", "space_group": "P2_1/m", "property": "relaxed structure and formation energy", "method": {"name": "r²SCAN+rVV10", "program": "dft", "known_error": "On compounds with a large volume per atom in our tests, it missed measured formation enthalpies by 0.06 eV per atom and volumes by 1.7% on average."}, "notes": ["A learned potential took the relaxation's first steps, and DFT finished it. No distortion of lower symmetry was looked for, except any that an order of spins or orbitals brings, so the crystal may be unstable against one.", "The values with spin–orbit coupling rest on a further run, with no atom moved. All the others leave it out.", "The hull is built from a list of measured and predicted phases of these elements, in the same method. Most of those were relaxed by a learned potential and then loosely by DFT, which in a few left the potential's cell as it was.", "A label such as S1 counts that element's sites, in the structure's order.", "Our list of phases has no other structure of this formula, so none was compared.", "Nearly all the compounds of Ra from which the hull is built are copies of like elements' compounds, so a missing competing phase is likelier than usual.", "Radium has no stable isotope, so this crystal is radioactive.", "The gap in r²SCAN+rVV10 is typically 20 to 30% too narrow, by our tests."], "values": {"formation_energy_eV_per_atom": -1.867, "energy_above_hull_meV_per_atom": 0, "cohesive_energy_eV_per_atom": 4.83, "band_gap_eV": 3.62, "gap_is_direct": false, "least_direct_gap_eV": 3.64, "density_g_per_cm3": 4.27, "volume_Å3_per_atom": 26.13, "magnetic_order": "none", "formation_energy_with_spin_orbit_eV_per_atom": -1.866, "band_gap_with_spin_orbit_eV": 3.62, "least_direct_gap_with_spin_orbit_eV": 3.65, "dimensions_of_bonding": 3, "is_polar": false, "nearest_neighbours_Å": {"Si–S": 2.12, "Sr–S": 2.99, "Ra–S": 3.25}, "neighbours": {"Ra": "8 S at 3.25 to 3.46 Å", "Sr": "9 S (6 at 2.99 to 3.13 and 3 at 3.53 to 3.63 Å) and 2 Si at 3.43 and 3.58 Å", "Si": "4 S (3 at 2.12 and 1 at 2.13 Å) [SiS₄ tetrahedron, angles 106 to 114°]", "S1": "1 Si at 2.12 Å, 4 Sr (1 at 3.03, 2 at 3.53 and 1 at 3.63 Å) and 1 Ra at 3.25 Å", "S2": "1 Si at 2.13 Å, 1 Sr at 2.99 Å and 3 Ra (1 at 3.29 and 2 at 3.46 Å)", "S3": "1 Si at 2.12 Å, 2 Sr at 3.04 and 3.13 Å and 2 Ra at 3.29 and 3.35 Å"}, "shortest_distances_of_other_pairs_Å": {"Ra–Si": 3.82}, "lowest_mixture_of_other_formulas": [{"formula": "Ra2SiS4", "space_group": "Pnma", "share_of_atoms": 0.5, "formation_energy_eV_per_atom": -1.871, "structure_is_by_analogy": true}, {"formula": "Sr2SiS4", "space_group": "P2_1/m", "share_of_atoms": 0.5, "formation_energy_eV_per_atom": -1.84, "structure_is_from": "the Materials Project"}], "energy_above_that_mixture_meV_per_atom": -12}, "structure": {"cell": {"a": 6.489, "b": 6.751, "c": 8.856, "beta": 109.45}, "sites": [["Ra", "2e", 0.2031, 0.25, 0.4181], ["Sr", "2e", 0.2856, 0.25, 0.9578], ["Si", "2e", 0.7014, 0.25, 0.7999], ["S", "2e", 0.8747, 0.25, 0.0489], ["S", "2e", 0.9043, 0.25, 0.6544], ["S", "4f", 0.4921, 0.5001, 0.7466]], "relaxed_in": "r²SCAN+rVV10", "before_relaxation": {"source": "a guess, made by putting other elements into another crystal's structure, with its cell estimated from like compounds, by learned potentials and a fit to DFT's volumes", "space_group": "P2_1/m", "cell": {"a": 6.519, "b": 6.784, "c": 9.082, "beta": 110.74}, "sites": [["Ra", "2e", 0.1992, 0.25, 0.4117], ["Sr", "2e", 0.2822, 0.25, 0.9594], ["Si", "2e", 0.6828, 0.25, 0.7953], ["S", "2e", 0.8719, 0.25, 0.0387], ["S", "2e", 0.882, 0.25, 0.6556], ["S", "4f", 0.4755, 0.501, 0.7452]]}}, "notes_on_the_results": {"notes": ["Through its 8 S, Ra shares faces with 2 Sr, edges with 4 Ra, 2 Sr and 3 Si, and corners with 2 Ra, 5 Sr and 2 Si. Through its 9 S, Sr shares faces with 2 Ra, 2 Sr and 1 Si, edges with 2 Ra, 2 Sr and 3 Si, and corners with 5 Ra and 4 Sr. Through its 4 S, Si shares a face with 1 Sr, edges with 3 Ra and 3 Sr, and corners with 2 Ra.", "The formation energy is relative to bcc Ra, fcc Sr (ferromagnetic in r²SCAN+rVV10, unlike the real metal; the moments lower that metal by about 8 meV per Sr atom), diamond Si and orthorhombic S₈.", "The relaxed crystal is itself among the listed phases, one built by analogy with a form of BaSrSiS₄.", "No moments survive from a start with parallel spins.", "The band gap is indirect, from Γ to a point near k = (0.32, 0, 0.07). The least direct gap lies at a point near k = (0.34, 0, 0.05). Here k is in the reciprocal axes of the conventional cell."]}, "run_times": {"relaxation_and_ground_state": ["The learned potential PET-MAD, first guess at the structure, which DFT may not use (14 atoms): 10 s on 4 vCPUs (Intel Xeon).", "r²SCAN+rVV10 single point, 2 runs (14 atoms): 20 s (3×3×3 k-mesh) and 56 s (24 k-points, spin-polarised) on 4 vCPUs (Intel Xeon).", "r²SCAN+rVV10 single point (14 atoms, 120 k-points): 23 s on 16 vCPUs (Intel Xeon).", "r²SCAN+rVV10 relaxation (14 atoms, 24 k-points, 13 steps): 82 s on 16 vCPUs (Intel Xeon).", "r²SCAN+rVV10 single point with band energies, 2 runs (14 atoms, 24 k-points): 27 s (bands at 85 k-points) and 29 s (bands at 32 k-points) on 16 vCPUs (Intel Xeon).", "r²SCAN+rVV10 single point with band energies, 2 runs (14 atoms, 24 k-points, bands at 10 k-points): 23 to 34 s each on 4 vCPUs (Intel Xeon).", "r²SCAN+rVV10+SOC single point with band energies (14 atoms, 3×3×3 k-mesh, bands at 15 k-points): 86 s on 16 vCPUs (Intel Xeon).", "Together these used 75 vCPU-minutes."]}}